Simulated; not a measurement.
{"formula": "CsMgI3", "space_group": "P6_3/mmc", "property": "infrared spectrum", "method": {"name": "r²SCAN+rVV10, from the harmonic vibrations at Γ and the Born charges, with the response to a field in r²SCAN", "program": "dft", "known_error": "In our tests of r²SCAN on 200 measured infrared and Raman lines of 41 crystals, half of the frequencies were within 1.6% and nine in ten within 7%, soft ones worst, but no intensity was compared with a measurement."}, "notes": ["By symmetry, the optical modes are A1g + E1g + 3E2g, seen in Raman spectra alone; 2A2u + 3E1u, seen in infrared spectra alone; and A2g + 2B1g + B1u + 2B2u + 2E2u, seen in neither.", "Only a few kinds of bond are examined in naming a mode's motion, so it may also stretch others.", "The lines are at their harmonic, transverse frequencies. Stability away from Γ wasn't calculated. Intensities are areas, averaged over directions and for a mole of the formula as it's written. A relative one has the largest as 100, and is null where symmetry forbids the line. Brackets give the direction of the field that is absorbed. Only the main shares of the kinetic energy are given.", "The values leave out spin–orbit coupling.", "The remaining notes are on the crystal's structure and ground state.", "The gap of a halide in r²SCAN+rVV10 is typically 25 to 35% too narrow, by our tests."], "caution": "Some of these results are doubtful; see the notes after them.", "values": {"infrared_active_lines": 5, "strongest_line_cm-1": 225, "its_intensity_km_per_mol": 342, "total_intensity_km_per_mol": 704, "highest_polar_longitudinal_frequency_cm-1": 252, "lines": [{"frequency_cm-1": 22, "symmetry": "A2g", "relative_intensity": null, "raman_active": false, "kinetic_energy": "I 100%"}, {"frequency_cm-1": 32, "symmetry": "B1g", "relative_intensity": null, "raman_active": false, "kinetic_energy": "Cs 100%"}, {"frequency_cm-1": 34, "symmetry": "A2u (∥ c)", "relative_intensity": 5, "raman_active": false, "kinetic_energy": "Cs 75%, I 23%"}, {"frequency_cm-1": 36, "symmetry": "E2g", "relative_intensity": null, "raman_active": true, "kinetic_energy": "Cs 82%, I 18%"}, {"frequency_cm-1": 45, "symmetry": "E1u (⊥ c)", "relative_intensity": 14, "raman_active": false, "kinetic_energy": "Cs 74%, I 25%"}, {"frequency_cm-1": 50, "symmetry": "B1u", "relative_intensity": null, "raman_active": false, "kinetic_energy": "I 100%"}, {"frequency_cm-1": 54, "symmetry": "E1g", "relative_intensity": null, "raman_active": true, "kinetic_energy": "I 100%"}, {"frequency_cm-1": 62, "symmetry": "E2g", "relative_intensity": null, "raman_active": true, "kinetic_energy": "I 83%, Cs 17%"}, {"frequency_cm-1": 70, "symmetry": "E2u", "relative_intensity": null, "raman_active": false, "kinetic_energy": "I 91%"}, {"frequency_cm-1": 78, "symmetry": "E1u (⊥ c)", "relative_intensity": 1, "raman_active": false, "kinetic_energy": "I 97%"}, {"frequency_cm-1": 84, "symmetry": "E2g", "relative_intensity": null, "raman_active": true, "kinetic_energy": "I 99%"}, {"frequency_cm-1": 98, "symmetry": "B1g", "relative_intensity": null, "raman_active": false, "kinetic_energy": "I 100%"}, {"frequency_cm-1": 101, "symmetry": "B2u", "relative_intensity": null, "raman_active": false, "kinetic_energy": "I 97%"}, {"frequency_cm-1": 118, "symmetry": "A1g", "relative_intensity": null, "raman_active": true, "kinetic_energy": "I 100%"}, {"frequency_cm-1": 160, "symmetry": "E2u", "relative_intensity": null, "raman_active": false, "kinetic_energy": "Mg 91%", "motion": "stretches Mg–I"}, {"frequency_cm-1": 172, "symmetry": "A2u (∥ c)", "relative_intensity": 86, "raman_active": false, "kinetic_energy": "Mg 94%", "motion": "stretches Mg–I"}, {"frequency_cm-1": 225, "symmetry": "E1u (⊥ c)", "relative_intensity": 100, "raman_active": false, "kinetic_energy": "Mg 92%", "motion": "stretches Mg–I"}, {"frequency_cm-1": 276, "symmetry": "B2u", "relative_intensity": null, "raman_active": false, "kinetic_energy": "Mg 97%", "motion": "stretches Mg–I"}]}, "structure": {"cell": {"a": 8.164, "c": 6.942}, "sites": [["Cs", "2c", "1/3", "2/3", 0.25], ["Mg", "2a", 0, 0, 0], ["I", "6h", 0.8347, 0.6694, 0.25]], "relaxed_in": "r²SCAN+rVV10", "starting_structure": "a calculated one from the Materials Project"}, "ground_state": {"method": "r²SCAN+rVV10", "program": "dft", "energy_above_hull_meV_per_atom": 0, "magnetic_order": "none"}, "notes_on_the_results": {"notes": ["The second strongest line, at 172 cm⁻¹, is 86% as strong as the strongest, so a small error could make them change places.", "The Born charges, as means over directions and each element's atoms, are 1.41 for Cs, 2.14 for Mg and −1.18 for I. A line's dipole needn't follow from the mean Born charges, since their principal values run from −1.43 to −0.83 for I.", "The remaining notes are on the crystal's structure and ground state.", "Learned potentials relaxed some other structures of this formula and put them higher, and DFT didn't calculate them, so one may still be lower."]}, "run_times": {"this_property": ["r²SCAN+rVV10 finite-difference Γ-point phonons with their ground state (10 atoms, 36 k-points): 22 s on 16 vCPUs (AMD EPYC).", "r²SCAN DFPT permittivity and Born charges with their ground state (10 atoms, 36 k-points, further k-points of its own for the field's response): 85 s on 4 vCPUs (AMD EPYC).", "Together these used 12 vCPU-minutes."]}}